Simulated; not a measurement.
{"formula": "Sm2Pt6P3", "space_group": "I4_1/amd", "property": "optical response and colour of a metal", "method": {"name": "r²SCAN", "program": "our DFT code", "known_error": "In our tests on 21 metals, its reflectance near 633 nm missed the measured one by 4 percentage points in the median, but by 19 to 28 in copper, TiN and AuAl₂, and in an earlier test by 38 in VN."}, "notes": ["The spectrum is that of independent particles, without local fields or spin–orbit coupling. The free electrons' damping isn't calculated, but taken as 0.1 eV. The transitions between bands are smeared by 0.1 eV, and their lifetimes, which would smooth peaks and dips, are left out.", "A reflectance is a flat surface's at normal incidence, and the colour is that of its mirror reflection in daylight. They and ε are means over polarisations. The film is free-standing and has that mean ε, and the sunlight is AM1.5G. The sphere is far smaller than the wavelength, and a value for a range is a mean over photon energy.", "The 4f electrons of Sm are held in the core, so every transition from or to them is missing.", "The lowest plasmon is taken as the first energy at which ε₁ rises through zero with an ε₂ under 2, or under 5 if that zero is sharp. The strongest peak of energy loss can lie far higher. Over 8 eV ε₁ often grazes zero, so the plasmon can be many eV wide, and another zero could have counted. Its energy hasn't been tested against measurement.", "The remaining notes are on the crystal's structure and ground state.", "Sm is calculated as trivalent, with its 4f electrons held in the core, so their moment and levels are left out. Its PAW file is pslibrary's, regenerated with an added f projector that was set by agreement with VASP.", "The ground state's values with spin–orbit coupling are our DFT code's without it, plus the changes that VASP finds in r²SCAN, since our DFT code can't add it with our PAW files that hold 4f electrons in the core."], "structure": {"origin_choice": 2, "cell": {"a": 4.11, "c": 45.646}, "sites": [["Sm", "8e", 0, 0.25, 0.1745], ["Pt", "8e", 0, 0.25, 0.1007], ["Pt", "8e", 0, 0.25, 0.2747], ["Pt", "8e", 0, 0.25, 0.7726], ["P", "4a", 0, 0.75, 0.125], ["P", "8e", 0, 0.25, 0.0496]], "relaxed_in": "r²SCAN", "starting_structure": "a calculated one from the Materials Project"}, "values": {"unscreened_plasma_energy_of_free_electrons_eV": 3.5, "least_unscreened_plasma_energy_over_polarisations_eV": 1.08, "polarisation_of_plasmon_and_onset": "across c", "lowest_plasmon_eV": 14.66, "interband_onset_eV": null, "reflectance_percent": {"450 nm": 40, "550 nm": 48, "633 nm": 50, "650 nm": 50}, "permittivity_at_633_nm": {"ε1": 2.1, "ε2": 18}, "interband_ε2": {"0.5 eV": 59, "0.75 eV": 33, "1 eV": 23, "1.25 eV": 18, "1.5 eV": 17, "2 eV": 17, "3 eV": 13, "5 eV": 9.0}, "colour_CIELAB": {"L*": 74, "a*": -1, "b*": 7, "C*": 7}, "sunlight_absorbed_by_an_opaque_piece_percent": 47, "daylight_through_a_10_nm_film_percent": 29, "width_of_hyperbolic_range_eV": 0.0, "absorption_of_a_small_sphere_in_water_um2_per_um3": {"400 to 700 nm": 16, "700 to 1350 nm": 6.8}, "mean_interband_ε2_from_800_to_2500_nm": 27}, "ground_state": {"method": "r²SCAN", "program": "our DFT code", "energy_above_hull_meV_per_atom": 1, "magnetic_order_without_4f_moments": "none"}, "notes_on_the_results": {"notes": ["The free electrons' plasma energy is 3.50 eV (4.2 across c and 1.1 along c). The plasmon is given for light polarised across c, where the crystal conducts best. That polarisation's ε₁ first rises through zero at 1.59 eV, but with an ε₂ of 15 that is too damped to count as a plasmon. The lowest zero that is sharp, or has little loss, is the plasmon at 14.66 eV.", "For light polarised across c, the ε₂ of the transitions between bands is already over 1 at 0.3 eV, the lowest energy that is looked at, so no onset is given. A clear window, in which it stays under 1 just above the plasmon, is looked for only where the plasmon lies under 5 eV.", "At 633 nm, depending on the polarisation, it reflects 48% across c and 54% along c, a contrast of 7 points by the unrounded values.", "The absorption of a small sphere of it in water has no strong, clear peak between 0.5 and 5 eV, but rises to 49 μm² per μm³ by 5 eV. The sphere's plasmon needs ε₁ near −3.5 and a small ε₂.", "From 0.3 eV, the lowest energy that is looked at, to 1.58 eV, ε₁ is negative for one polarisation and positive for another, and that is the widest of several such stretches. But to count as hyperbolic it has to be larger in size than ε₂ in both, and no such range is 0.05 eV wide. Within that stretch it comes nearest at 0.30 eV, where ε is −162 + 175i across c and 51 + 75i along c."]}, "run_times": {"this_property": ["Our DFT code, r²SCAN single point with independent-particle optics (22 atoms, 169 k-points, 343 bands, k·p interpolation between the k-points): 11 min on 4 vCPUs (AMD EPYC)."]}}